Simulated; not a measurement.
{"fragment": "COOH", "formula": "CHO2", "face": "tetragonal MoSi₂(110)", "about": "Part of a network of reactions for the thermal atomic layer deposition of MoSi2 on itself. The slab was cut from the crystal at rev-vdW-DF2's lattice (a = 3.215, c = 7.867 Å), and is 6.8 Å thick, with its lowest 50% of atoms held and Mo and Si outermost. In rev-vdW-DF2 its surface energy is 8% above that of the lowest face that was tried, (112), at chemical potentials midway between those of the film's equilibria with its two neighbouring solids. In rev-vdW-DF2's tests of this slab with Cl, CO and an adatom, a finer k-mesh than the energies' moved an energy of adsorption by up to 0.005 eV (0.2%), a wider cell (where the site was the same) by 0.007 eV (0.3%), and more held layers by 0.04 eV (2.1%), where the percentages are of those energies' mean size. The film is taken to be this form of the crystal, though it may grow in another, or be amorphous.", "method": "Plane-wave PAW DFT. rev-vdW-DF2 made the structures and vibrations, from starts that learned potentials proposed, and r²SCAN+rVV10, optB88-vdW and RPBE are single points on those structures. optB88-vdW is close kin to rev-vdW-DF2, so their agreement shows little, and RPBE has no dispersion, so it binds large fragments too weakly. A star marks what is adsorbed. Each fragment is alone in its cell on a clean face, where a film that grows is crowded and rough. Energies are electronic, with no zero-point energy unless they say so. The slab is Mo28Si56, with its lowest 42 atoms held, in a cell of 1.25 nm² by 22.5 Å, with a dipole correction. Its k-mesh is 2×2 shifted for structures and 3×3 for energies, which are extrapolated from a Gaussian smearing of 0.2 eV. Each energy had a search for lower electronic states. rev-vdW-DF2's also tested for a magnet, and the other methods have spin only where it found one. Free molecules and solids were relaxed in rev-vdW-DF2 too, in cells and meshes of their own, and each method has one cutoff for them and the slab. Atoms count as bonded within 1.22 times the sum of their covalent radii plus 0.1 Å, and hollows of different stacking aren't told apart. Wavenumbers are with the slab held still, so by the reduced mass the stretch of a bond to one of its atoms is too low, by up to about half where that atom is much the lighter.", "search": "The learned potential PET-MAD relaxed 112 starts, which were made by docking it at random sites. It then tried 64 changes to the lowest. Another learned potential relaxed 144 more starts. DFT relaxed 5 of the proposed structures.", "known_errors": ["Against 9 binding energies of H, O and small molecules on Ru, Rh and Ir, derived from measurements, the mean absolute error was 0.33 eV (29% of the mean size) in rev-vdW-DF2, 0.49 (43%) in r²SCAN+rVV10, 0.33 (29%) in optB88-vdW and 0.29 (25%) in RPBE. In rev-vdW-DF2, all of them were too strong. RPBE's error is mostly that of NH₃ and two alkanes, which it binds too weakly or not at all. In rev-vdW-DF2, 7 differences between them of over 0.2 eV (0.61 on average) were 25% off, and 100% had the right sign. So rev-vdW-DF2 missed our pass mark (0.2 eV and 25%, with differences under 50% off and 85% right in sign). Trends between faces are barely tested. No measured case had a halogen, a precursor or a large ligand, or was on Mo or a compound.", "A random 75 early fragments were searched again, about three times as hard and from another seed. In rev-vdW-DF2 that found a state over 0.1 eV lower (3% of a mean formation energy) in 6 of them, by at most 0.8 eV. The larger ones among them had had about 50 to 65 starts on PET-MAD, where later ones have 112."], "first_starts_that_became_something_else_on_PET-MAD": {"CO* + OH*": 5}, "formation_energy_eV": {"reaction": "2 H2O(g) + CH4(g) → COOH* + 3.5 H2(g)", "rev-vdW-DF2": 1.12, "r²SCAN+rVV10": 1.4, "optB88-vdW": 1.03, "RPBE": 1.93, "range": "0.90 eV, 66% of their mean size (0.37 eV without RPBE)", "signs": "agree"}, "in_rev-vdW-DF2": {"bonded": "O to 1 Si; C to 1 Mo", "bonds_to_the_slab_Å": {"O1–Si(s)": [1.83], "C2–Mo(s)": [2.15]}, "own_bonds_Å": {"O1–C2": 1.3, "C2–O3": 1.34, "O3–H4": 0.98}, "bader_charge_e": -0.82, "bader_charges_e": {"O1": -1.31, "C2": 0.99, "O3": -1.08, "H4": 0.57}, "work_function_eV": {"clean": 4.45, "with_it": 4.61}, "d_band_centre_of_the_bonded_atoms_when_clean_eV": -0.11, "largest_move_of_a_slab_atom_Å": 0.34, "poses_and_their_eV_above_it_on_the_structures_mesh": [["O to 1 Si; C to 1 Mo", 0.0], ["O to 1 Si; C to 1 Mo", 0.05], ["O to 1 Mo and 1 Si; C to 1 Mo and 1 Si", 0.24], ["O to 1 Mo; C to 1 Si", 0.31], ["O to 1 Mo; C to 1 Mo", 0.48]], "structure_Å": "O1 0.00 0.00 2.06; C2 1.27 -0.25 1.93; O3 1.87 -0.37 3.13; H4 2.81 -0.55 2.97; Si(s) -0.59 0.12 0.33; Mo(s) 2.09 -0.41 -0.05"}, "run_times": ["a search for a fragment's poses with the learned potential PET-MAD (88 atoms): 319 s on 16 vCPUs (Intel Xeon).", "relaxations with a learned potential, and not DFT (88 atoms): 11 s on one shared H100.", "rev-vdW-DF2 relaxation of a slab, 6 runs (84 to 88 atoms): 23 to 251 s each on 16 vCPUs (AMD EPYC, Intel Xeon).", "rev-vdW-DF2 single point on a slab, with a search for lower electronic states, 3 runs (84 to 88 atoms): 35 to 324 s each on 16 vCPUs (AMD EPYC, Intel Xeon).", "r²SCAN+rVV10 single point on a slab, with a search for lower electronic states, 2 runs (84 to 88 atoms): 97 to 251 s each on 16 vCPUs (AMD EPYC, Intel Xeon).", "optB88-vdW single point on a slab, with a search for lower electronic states, 2 runs (84 to 88 atoms): 55 to 63 s each on 16 vCPUs (Intel Xeon).", "RPBE single point on a slab, with a search for lower electronic states, 2 runs (84 to 88 atoms): 76 to 101 s each on 16 vCPUs (Intel Xeon).", "rev-vdW-DF2 force constants of an adsorbate by finite differences in the DFT code (88 atoms): 474 s on 16 vCPUs (Intel Xeon)."]}